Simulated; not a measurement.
{"what": "Modifying a surface, as before an etch: added H, on Si(111), with one H on each top Si atom", "coverage": "12 H atoms in the cell, which is 10.4 per nm², or 4/3 for each (1×1) cell of the unreconstructed face", "series": "The coverage changes, through 2, 4, 6, 8 and 12 in the cell.", "method": "Plane-wave PAW DFT in our DFT code, with a smooth cutoff centred on 570 eV, a Γ-centred 3×3 mesh, a dipole correction, and Gaussian smearing of 0.02 eV, extrapolated to zero. Slabs and gases were relaxed in r²SCAN+rVV10. RPBE, rev-vdW-DF2 and HSE06 are single points on the r²SCAN+rVV10 structures and lattice, and of those only rev-vdW-DF2 has dispersion. The cell keeps the untreated lattice, so a modified layer can be strained. Energies have no zero-point, thermal or spin–orbit terms, and none is a barrier. Each slab's energy had a search for lower electronic states, spin-polarised ones included (a lighter one in HSE06). Each gas is the lowest of a few shapes, in each functional's own lowest spin, which needn't be the measured ground state.", "starting_surface": "H₁₈Si₅₄, over 115.2 Å². The slab was cut from the bulk crystal, with 3 bilayers and an H-capped back. The lowest bilayer and its H are held.", "search": "Basin hopping with short anneals, on the learned potentials PET-MAD-XS and PET-MAD-S (1.6), which have no spin, tried 13,971 structures, with the added atoms on the surface, in its bonds and beneath it. From the lowest, 400 more were tried on another learned potential. In at least one round the lowest there didn't count, as part of its layer had come off or stood too high. The lowest structures on like materials were also tried here, first on a learned potential. The structure shown was missed by this coverage's own search, and made from the lowest on a material with other elements of the same groups. The surface's own atoms could move, but none was added or lost. A structure didn't count if a molecule had come off (but for a hydride that hydrogen bonds hold), if two like added atoms had bonded, if one lay among the held atoms, or if it stood over 6 Å above the starting top. DFT calculated 21 of them and relaxed 15, with PET-MAD-S choosing the optimiser's steps. The lowest in this cell needn't be the real surface's form, nor one that it can reach.", "known_errors": "This kind's check against measurements passed for structures, and missed for energies and levels. In r²SCAN+rVV10, 25 bond lengths of adatoms on metals, Si and Ge were off by a mean 1.3% (0.03 Å), and the commonest site was right in all 30 layers, though for I on Ni(100) the lowest structure was a rebuilt one, and not the measured overlayer. It overbound H, O, Cl and I on metals by a mean 12% of the bond to the free atom (0.41 eV in 14 cases, against a mark of 8%), and by 28% in the four with a halogen. On those 14, rev-vdW-DF2 erred by 12% and RPBE by 5%. They take the lowest calculated coverage, which can be below the measured one. In r²SCAN+rVV10, eight changes of a work function, ionisation energy or electron affinity were off by a mean 38% (0.51 eV, against a mark of 25%), and 11 of 12 measured signs were right. The largest error was 87% (2.6 eV), for O on diamond, where the search found a rebuilt layer that the real surface needn't have. No binding energy was checked on a semiconductor. Against nine measured enthalpies of reactions among main-group gases, the bare electronic energies were off by a mean 2% (0.16 eV) in r²SCAN+rVV10, 8% in RPBE, 5% in rev-vdW-DF2 and 2% in HSE06. Against four of tungsten's fluorides, which also lack spin–orbit coupling, r²SCAN+rVV10 overbound by a mean 7% (0.9 eV). Removal energies haven't been checked against measurements, and aren't etch rates. They can jump by several eV between coverages, with how well the hole heals. Of about 1,600 whose remaining atoms another calculation also reached, a fifth were over 10% lower with the rest in its lowest known form. RPBE's removal energies can be far below the others'. In one test each on Si, TiN and HfO₂, relaxing the slabs in RPBE at its own volume raised them by 1, 5 and 19% (up to 0.65 eV), which closed under a fifth of that difference. A second search, twice as hard and from another seed, ended over 0.05 eV a cell above or below the first in 3 of 78 plain overlayers, and in 33 of 76 rebuilt layers. Those 33 differed by a median 3% of the mean reaction energy (0.04 eV), and four by over 10%. On the same structures and one k-point, VASP differed from our DFT code by a mean 0.7% in both 173 reaction energies (0.01 eV) and 100 removal energies (0.03 eV). Lower structures can still have been missed. A rebuilt layer's shift of levels depends on the structure that its search ended in, which all the methods share. In 76 such layers a second search moved it by a mean 22% (0.24 eV) in r²SCAN+rVV10, and by up to 2 eV, with a change of sign. It moved 78 plain overlayers' shifts by a mean 4%, and seven of those by 0.05 to 0.5 eV.", "lowest_structure_in_r²SCAN+rVV10": "Back bonds broken in the cell: 6. Added atoms that lie beneath a neighbour: 0. Atoms other than H, N, O, S and halogens that lie over 1.2 Å from the starting places that they best match: 3 Si (up to 5.1 Å; 3 lifted by over 1.5 Å, and at most 3.6).", "reaction_energies_eV (negative is downhill)": [{"reaction": "1/2 H₂(g) → H(surface)", "mean_from_the_starting_surface": {"r²SCAN+rVV10": 0.09, "RPBE": 0.13, "rev-vdW-DF2": 0.1, "HSE06": 0.08}, "methods_on_its_sign": "they agree", "mean_from_8_to_12_in_the_cell": {"r²SCAN+rVV10": 0.06, "RPBE": 0.09, "rev-vdW-DF2": 0.08, "HSE06": 0.05}}, {"reaction": "H(g) → H(surface)", "mean_from_the_starting_surface": {"r²SCAN+rVV10": -2.25, "RPBE": -2.16, "rev-vdW-DF2": -2.33, "HSE06": -2.18}, "methods_on_its_sign": "they agree"}], "taking_off_an_atom": {"about": "The energy to take one atom of the surface into the gas, alone or with ligands from within 5 Å. PET-MAD-S ranked up to 12 unlike atoms that have enough within that reach, mostly with only their own and the nearest others, and DFT relaxed what the easiest of those left behind. That had no further search, so each value is an upper bound on its reaction's energy in this cell. A lone atom was taken from a modified site. Bonds and moves are net changes, since a like atom can drop into the hole. Only these products were tried.", "from_this_surface": [{"leaves_as": "SiH₃(g)", "its_unpaired_electrons_in_r²SCAN+rVV10": 1, "energy_eV": {"r²SCAN+rVV10": 2.68, "RPBE": 2.31, "rev-vdW-DF2": 2.72, "HSE06": 2.65}, "methods_on_the_sign": "they agree", "bonds_cut": {"Si–H": 2, "Si–Si": 1}, "net_bonds_gained_by_the_rest": {"Si–H": 1}, "its_ligands": "It had 3 of its 3 ligands, but by the net change it left 1 of those behind, and took 1 from other atoms.", "atoms_tried": 9, "largest_move_of_the_rest_Å": 2.21}, {"leaves_as": "SiH₂(g)", "its_unpaired_electrons_in_r²SCAN+rVV10": 0, "energy_eV": {"r²SCAN+rVV10": 2.86, "RPBE": 2.33, "rev-vdW-DF2": 2.6, "HSE06": 2.62}, "methods_on_the_sign": "they agree", "bonds_cut": {"Si–H": 1, "Si–Si": 1}, "net_bonds_gained_by_the_rest": {"Si–H": 1}, "its_ligands": "It had 2 of its 2 ligands already.", "atoms_tried": 9, "largest_move_of_the_rest_Å": 1.82}, {"leaves_as": "SiH₄(g)", "its_unpaired_electrons_in_r²SCAN+rVV10": 0, "energy_eV": {"r²SCAN+rVV10": 1.24, "RPBE": 0.61, "rev-vdW-DF2": 1.21, "HSE06": 0.99}, "methods_on_the_sign": "they agree", "bonds_cut": {"Si–H": 1, "Si–Si": 1}, "net_bonds_gained_by_the_rest": {"Si–Si": 1}, "its_ligands": "It had 3 of its 4 ligands, and took 1 from other atoms.", "atoms_tried": 9, "largest_move_of_the_rest_Å": 2.05}], "from_the_starting_surface": [{"leaves_as": "SiH(g)", "its_unpaired_electrons_in_r²SCAN+rVV10": 1, "energy_eV": {"r²SCAN+rVV10": 6.97, "RPBE": 5.94, "rev-vdW-DF2": 6.39, "HSE06": 6.96}, "methods_on_the_sign": "they agree", "bonds_cut": {"Si–Si": 3}, "its_ligands": "It had 1 of its 1 ligand already.", "atoms_tried": 2, "largest_move_of_the_rest_Å": 0.11, "doubts": ["Some of these results are doubtful; see the notes after them."], "notes_on_the_results": {"doubts": ["It has little or no gap in r²SCAN+rVV10, and the mesh was chosen for a slab with one."]}}]}, "the_modified_layer": {"about": "All in r²SCAN+rVV10, as means over each group. For the surface's own atoms, two numbers are the values before and after the modification. Bonds are judged by distance. A back bond joins two of the starting surface's atoms, other than H and terminal groups, and counts as broken once it's 25% longer or another atom has gone into it. ICOHP (more negative for a stronger covalent bond, and not a bond energy) and the bond order ICOBI come from our DFT code's own, still provisional projection, and compare only between bonds of the same elements. Bader's charges are left out where their basins are in doubt. Löwdin's depend on the projection, and show only trends.", "added_atoms": [{"atoms": "12 H, bonded to 1 Si", "height_over_those_Å": 0.59, "Bader_charge_e": -0.67, "Löwdin_charge_e": -0.06, "H–Si": {"length_Å": 1.487, "ICOHP_eV": -6.06, "ICOBI": 0.95}}], "lowest_and_highest_added_atom_over_the_starting_top_Å": [-3.19, 3.6], "mean_distance_to_the_nearest_like_added_atom_Å": {"H": 2.45}, "the_surface's_atoms": [{"atoms": "5 Si, bonded to 1 H of the added atoms", "rise_Å": 0.09, "Bader_charge_e": [0.27, 0.95], "change_of_Löwdin_charge_e": 0.11, "back_bonds_an_atom": {"before": 3.6, "kept": 2.6, "broken": 1.0}, "kept_back_bonds": {"to": "Si", "length_Å": [2.35, 2.342], "ICOHP_eV": [-5.54, -5.58], "ICOBI": [0.932, 0.945]}}, {"atoms": "2 lifted Si, bonded to 2 H of the added atoms", "rise_Å": 3.47, "Bader_charge_e": [0.33, 1.71], "change_of_Löwdin_charge_e": 0.23, "back_bonds_an_atom": {"before": 3.5, "kept": 1.5, "broken": 2.0}, "kept_back_bonds": {"to": "Si", "length_Å": [2.346, 2.342], "ICOHP_eV": [-5.55, -5.53], "ICOBI": [0.938, 0.985]}}, {"atoms": "1 lifted Si, bonded to 3 H of the added atoms", "rise_Å": 3.3, "Bader_charge_e": [-0.01, 2.07], "change_of_Löwdin_charge_e": 0.37, "back_bonds_an_atom": {"before": 4.0, "kept": 1.0, "broken": 3.0}, "kept_back_bonds": {"to": "Si", "length_Å": [2.346, 2.348], "ICOHP_eV": [-5.55, -5.47], "ICOBI": [0.938, 0.971]}}], "broken_back_bonds_in_the_cell": 6}, "levels_eV": {"about": "The edges are the highest filled and lowest empty levels on the mesh, from the vacuum over the top face. The whole slab's are often states of its untreated back, so the upper half's take only levels with a third or more of their weight above about the starting slab's middle, and can jump by 1 eV or more as a level crosses that share. They are a thin slab's, which may be surface states, and aren't the bulk's ionisation energy or electron affinity.", "edges": {"r²SCAN+rVV10": {"before": {"whole_slab": [-4.92, -3.63], "upper_half": [-4.92, -3.63]}, "after": {"whole_slab": [-5.04, -3.59], "upper_half": [-5.23, -3.59]}}, "HSE06": {"before": {"whole_slab": [-5.15, -3.44], "upper_half": [-5.15, -3.44]}, "after": {"whole_slab": [-5.29, -3.42], "upper_half": [-5.49, -3.42]}}}, "rise_of_the_vacuum_level_over_the_held_atoms'_potential": {"r²SCAN+rVV10": 0.05, "RPBE": 0.07, "rev-vdW-DF2": 0.04, "HSE06": 0.08}}, "other_structures": {"others_that_r²SCAN+rVV10_relaxed_to_within_0.01_to_0.2_eV_a_cell": 1}, "structure": {"about": "Relaxed in r²SCAN+rVV10, in Cartesian Å, and without its 27 deepest atoms.", "cell": [[11.531, 0.0, 0.0], [-5.766, 9.986, 0.0], [0.0, 0.0, 30.0]], "added": ["H 7.34 5.79 15.62", "H -3.49 9.82 13.62", "H -3.87 7.10 13.62", "H 2.22 2.24 13.61", "H 7.54 2.75 13.53", "H 0.16 0.99 13.51", "H -1.91 3.94 13.45", "H 4.81 1.70 11.08", "H 5.67 6.56 10.95", "H 3.19 4.80 10.20", "H 5.71 5.56 8.85", "H 3.94 2.27 8.84"], "others": ["Si 7.13 5.81 14.15", "H 5.67 5.75 13.87", "Si 8.18 4.02 13.09", "Si 1.58 1.02 13.07", "H 5.69 8.60 12.19", "H 6.63 0.60 12.18", "H -1.88 7.77 12.07", "H 0.08 4.44 12.02", "H 1.93 7.73 12.02", "H 9.56 1.09 11.98", "Si 6.06 0.93 10.84", "Si 5.73 8.03 10.80", "Si 7.87 4.28 10.78", "Si 1.78 1.07 10.73", "H 6.56 4.95 10.64", "Si -1.92 7.76 10.57", "Si 0.04 4.43 10.53", "Si 1.93 7.72 10.52", "Si 9.59 1.09 10.49", "H 2.98 1.88 10.46", "Si -3.84 8.88 9.83", "Si -1.91 5.53 9.81", "Si 0.00 8.84 9.78", "Si -0.02 2.21 9.78", "Si 7.69 2.19 9.76", "Si 3.83 8.87 9.75", "Si 1.96 5.51 9.74", "Si -3.85 8.88 7.46", "Si -1.93 5.54 7.45", "Si 0.00 8.88 7.43", "Si 0.01 2.21 7.42", "Si 7.68 2.22 7.41", "Si 3.85 8.87 7.41", "Si 1.92 5.54 7.40", "Si 5.75 5.56 7.36", "Si 3.87 2.23 7.35", "Si -0.01 6.66 6.64", "Si -3.84 6.67 6.64", "Si -1.92 3.33 6.64", "Si -1.93 9.98 6.64", "Si -5.76 9.98 6.63", "Si 1.92 9.98 6.63", "Si 1.92 3.33 6.63", "Si 3.83 6.66 6.61", "Si 5.78 3.34 6.61"]}, "run_times": ["r²SCAN+rVV10 relaxation of the starting surface in our DFT code, with other functionals' single points (72 atoms): 305 s on 16 vCPUs (AMD EPYC).", "r²SCAN+rVV10 relaxations of a gas in our DFT code, with other functionals' single points, 6 runs (1 to 5 atoms): 29 to 682 s each on 8 vCPUs (AMD EPYC).", "relaxations with the treatment undone, on the learned potential PET-MAD-S (1.6): 26 s on 16 vCPUs (AMD EPYC 9755).", "r²SCAN+rVV10 relaxations of the surfaces that products leave behind, in our DFT code, with other functionals' single points, 3 runs (70 to 80 atoms): 1,516 to 4,299 s each on 16 vCPUs (AMD EPYC, AMD EPYC 9755).", "HSE06 single points in our DFT code, from r²SCAN+rVV10's states (70 atoms): 48 s on one H200.", "a look for atoms to remove, on the learned potential PET-MAD-S (1.6): 21 s on 16 vCPUs (Intel Xeon).", "basin hopping on the learned potentials PET-MAD-XS and PET-MAD-S (1.6), 2 runs (84 atoms): 1,675 to 1,861 s each on 16 vCPUs (AMD EPYC, Intel Xeon).", "random changes to structures, with no calculation, 2 runs: 8 s each on 4 vCPUs (AMD EPYC).", "relaxations with a learned potential, and not DFT, 3 runs (84 atoms): 1 to 32 s each on one shared H100.", "r²SCAN+rVV10 relaxations of a coverage's candidates in our DFT code, with other functionals' single points, 2 runs (84 atoms): 581 to 2,173 s each on 16 vCPUs (AMD EPYC, AMD EPYC 9755).", "HSE06 single points in our DFT code, from r²SCAN+rVV10's states, 2 runs (80 to 84 atoms): 30 to 76 s each on one H100."]}